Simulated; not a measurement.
{"material": "amorphous Ga₀.₆Al₀.₄O₁.₅ on 3C-SiC", "family": "amorphous insulators on silicon, germanium and other cubic channels", "design": {"channel": "3C-SiC", "host": "Ga", "guest": "Al", "share": 0.4, "nitrogen": 0}, "what": "one cell of amorphous Ga₀.₆Al₀.₄O₁.₅", "formula": "Al20Ga30O75", "method": "Quenched from the melt with the learned potential PET-MAD, which also gave the vibrations, and relaxed with its cell in r²SCAN (our DFT code). The gap with vibrations is from one snapshot, so its difference from the gap at rest is noisy. A gap is at Γ. It passes over one filled level for every 20 anions, and up to as many empty ones that are spread over fewer than ten atoms. The optical permittivity is from r²SCAN in VASP.", "check_against_measurements": {"summary": "This method failed its check, against internal photoemission from one group on 12 channels and photoemission from seven groups on silicon. Between channels, a change in the insulator's conduction edge over the channel's valence edge was 0.68 eV off (root mean square), where 0.5 was allowed and predicting no change gives 0.70. A change of insulator was 0.69 eV off for electrons, against 0.64, and 0.87 for holes, against 0.92. Without silica, both were about twice as far off as predicting no change. Against internal photoemission, the conduction edges of insulators other than silica lay 0.5 eV too low on silicon, on average, and 0.5 eV too high on germanium. Barriers for holes were 0.7 eV too high on average, and Al₂O₃'s and HfO₂'s on silicon 0.9 to 2.3 eV too high. Nine of the alloy channels weren't compared, SiGe among them. The channel's gap, which the barrier for electrons subtracts, is unchecked, as are the density, the permittivity and the bonds.", "properties": {}}, "caveats": ["By our own rule, a cell is partly crystallised if its cations' strongest Bragg peak is over half a perfect crystal's. Glassy ones have 0.15 to 0.4 of it, and some lie between.", "The hybrid's gaps of these glasses can miss those of real films by about 2 eV either way. Silica's is 9.9 eV against a measured 8.9 (Afanas'ev and Stesmans, 2000)."], "quench_ps": 13.8, "partly_crystallised": false, "density_g_cm3": 4.244, "optical_permittivity_zz": 3.131, "gap_ev": {"r2scan": 2.933, "hse06": 4.081, "dielectric_dependent_pbe0": 5.522, "dielectric_dependent_pbe0_with_vibrations": 5.286}, "cations": {"Al": {"anions_around": 4.35, "median_bond_angstrom": 1.791}, "Ga": {"anions_around": 4.433, "median_bond_angstrom": 1.87}}, "largest_force_left_ev_angstrom": 0.047, "structure_from_learned_potential": {"lattice_angstrom": [[11.476, 0.0, 0.0], [0.0, 11.476, 0.0], [0.0, 0.0, 11.476]], "sites_fractional": [["O", 0.0132, 0.6965, 0.3412], ["O", 0.7275, 0.3649, 0.0433], ["Ga", 0.44, 0.974, 0.9263], ["O", 0.4202, 0.1353, 0.8927], ["Ga", 0.6553, 0.7587, 0.8346], ["O", 0.4392, 0.4379, 0.6781], ["O", 0.5799, 0.348, 0.8184], ["Al", 0.8578, 0.2359, 0.4533], ["Al", 0.141, 0.1913, 0.7167], ["O", 0.3139, 0.7152, 0.726], ["O", 0.1978, 0.9544, 0.6332], ["O", 0.1897, 0.4833, 0.6399], ["Ga", 0.8912, 0.7836, 0.3078], ["Al", 0.2947, 0.4252, 0.7333], ["O", 0.7841, 0.3735, 0.4976], ["Al", 0.6094, 0.4477, 0.1002], ["O", 0.0376, 0.1577, 0.2253], ["Ga", 0.2785, 0.8257, 0.6014], ["O", 0.3119, 0.8298, 0.4225], ["Al", 0.2801, 0.198, 0.9175], ["O", 0.0037, 0.508, 0.5435], ["O", 0.3398, 0.5139, 0.8506], ["O", 0.1968, 0.2544, 0.5835], ["Ga", 0.6409, 0.8787, 0.4094], ["O", 0.0055, 0.296, 0.4643], ["O", 0.5555, 0.6302, 0.7725], ["Al", 0.0962, 0.6076, 0.6202], ["O", 0.2914, 0.9347, 0.9781], ["O", 0.7867, 0.8078, 0.435], ["O", 0.0846, 0.4209, 0.2451], ["O", 0.7757, 0.7394, 0.2025], ["Al", 0.083, 0.373, 0.5799], ["Ga", 0.2069, 0.7026, 0.0713], ["O", 0.3653, 0.7017, 0.9947], ["O", 0.0426, 0.3194, 0.7225], ["O", 0.1665, 0.5537, 0.1017], ["Al", 0.2967, 0.2246, 0.4713], ["Ga", 0.0267, 0.1826, 0.0672], ["O", 0.1195, 0.9413, 0.3851], ["O", 0.0313, 0.0212, 0.023], ["Ga", 0.2996, 0.1718, 0.2043], ["O", 0.5732, 0.7344, 0.3859], ["Ga", 0.6755, 0.6479, 0.2955], ["Ga", 0.9613, 0.3546, 0.8528], ["O", 0.8162, 0.6978, 0.8535], ["O", 0.6332, 0.9803, 0.5296], ["Ga", 0.8516, 0.5185, 0.495], ["O", 0.6262, 0.2108, 0.417], ["Ga", 0.7896, 0.0847, 0.9377], ["O", 0.3769, 0.3512, 0.4461], ["Ga", 0.1539, 0.7595, 0.3779], ["O", 0.3719, 0.435, 0.2151], ["Al", 0.9214, 0.9253, 0.0793], ["Ga", 0.4071, 0.7069, 0.3609], ["O", 0.5341, 0.5091, 0.9818], ["O", 0.8882, 0.0923, 0.4128], ["O", 0.796, 0.178, 0.5982], ["O", 0.0275, 0.3413, 0.0005], ["O", 0.2633, 0.2937, 0.8006], ["O", 0.8176, 0.2954, 0.2927], ["O", 0.8344, 0.4506, 0.8169], ["Ga", 0.0047, 0.7456, 0.8691], ["Ga", 0.1467, 0.9711, 0.9193], ["O", 0.4225, 0.6222, 0.5161], ["O", 0.3156, 0.0146, 0.2369], ["O", 0.5422, 0.899, 0.8313], ["Al", 0.2947, 0.659, 0.8643], ["Ga", 0.2751, 0.9868, 0.3938], ["O", 0.8211, 0.0107, 0.8029], ["O", 0.6112, 0.3585, 0.2263], ["O", 0.1551, 0.6978, 0.9186], ["Ga", 0.3487, 0.8858, 0.1454], ["Ga", 0.4635, 0.6922, 0.6552], ["O", 0.9389, 0.8535, 0.6182], ["Al", 0.4667, 0.3628, 0.3085], ["Ga", 0.5664, 0.9382, 0.673], ["Al", 0.8576, 0.5884, 0.7545], ["O", 0.5638, 0.4511, 0.4076], ["O", 0.4366, 0.7556, 0.2009], ["O", 0.9275, 0.9214, 0.2306], ["O", 0.0619, 0.8854, 0.8162], ["Ga", 0.9984, 0.0295, 0.327], ["O", 0.9434, 0.7873, 0.0171], ["O", 0.81, 0.6271, 0.6112], ["Al", 0.8094, 0.7879, 0.591], ["Ga", 0.6478, 0.1386, 0.5558], ["O", 0.36, 0.0889, 0.4755], ["Al", 0.7023, 0.388, 0.3616], ["Ga", 0.0207, 0.4796, 0.1035], ["O", 0.2187, 0.2253, 0.3366], ["O", 0.0094, 0.6271, 0.7511], ["O", 0.4486, 0.846, 0.6091], ["Ga", 0.641, 0.9805, 0.1318], ["O", 0.1556, 0.725, 0.5467], ["O", 0.8619, 0.1721, 0.0627], ["O", 0.4956, 0.9503, 0.0737], ["O", 0.7753, 0.539, 0.3536], ["O", 0.5978, 0.5812, 0.1752], ["O", 0.8566, 0.2315, 0.8359], ["O", 0.2307, 0.2023, 0.0629], ["O", 0.6843, 0.8156, 0.6814], ["Al", 0.5712, 0.133, 0.2969], ["Al", 0.8736, 0.1236, 0.717], ["Al", 0.5002, 0.4895, 0.8301], ["O", 0.2004, 0.8168, 0.174], ["Ga", 0.0689, 0.2826, 0.3197], ["O", 0.2596, 0.6292, 0.3348], ["O", 0.6553, 0.1684, 0.9196], ["O", 0.1727, 0.1117, 0.8488], ["O", 0.4442, 0.2114, 0.2615], ["O", 0.5577, 0.1144, 0.6891], ["O", 0.5963, 0.9753, 0.2914], ["O", 0.8924, 0.5528, 0.0578], ["Al", 0.7598, 0.252, 0.154], ["Al", 0.05, 0.94, 0.6677], ["O", 0.0195, 0.0938, 0.6791], ["O", 0.6565, 0.1387, 0.1681], ["Al", 0.5446, 0.1936, 0.8198], ["Ga", 0.727, 0.3278, 0.8868], ["Ga", 0.5077, 0.6686, 0.0689], ["Ga", 0.8082, 0.6886, 0.0422], ["Ga", 0.2343, 0.5018, 0.2412], ["Ga", 0.4569, 0.4661, 0.5238], ["O", 0.6472, 0.7302, 0.9961], ["O", 0.7712, 0.9544, 0.0428]]}, "structure_after_r2scan": {"lattice_angstrom": [[11.229, 0.116, 0.102], [0.116, 11.658, -0.036], [0.102, -0.036, 11.452]], "sites_fractional": [["O", 0.015, 0.696, 0.3361], ["O", 0.7294, 0.3648, 0.0419], ["Ga", 0.4399, 0.9745, 0.9333], ["O", 0.4182, 0.133, 0.9018], ["Ga", 0.655, 0.7578, 0.8347], ["O", 0.4441, 0.4385, 0.6761], ["O", 0.5741, 0.3449, 0.8223], ["Al", 0.8511, 0.2393, 0.4588], ["Al", 0.1413, 0.1911, 0.7156], ["O", 0.3136, 0.7129, 0.7243], ["O", 0.2009, 0.9508, 0.6168], ["O", 0.195, 0.4777, 0.6364], ["Ga", 0.8933, 0.7877, 0.3065], ["Al", 0.2975, 0.4228, 0.7351], ["O", 0.7788, 0.3796, 0.4974], ["Al", 0.6092, 0.4499, 0.0994], ["O", 0.0347, 0.1577, 0.2286], ["Ga", 0.2784, 0.8164, 0.5957], ["O", 0.3124, 0.8283, 0.4167], ["Al", 0.2759, 0.1987, 0.9199], ["O", 0.0084, 0.5049, 0.5392], ["O", 0.3387, 0.5147, 0.8498], ["O", 0.2011, 0.2513, 0.5843], ["Ga", 0.6374, 0.8779, 0.4137], ["O", 0.0027, 0.2935, 0.4689], ["O", 0.5585, 0.6289, 0.7725], ["Al", 0.1027, 0.6029, 0.6141], ["O", 0.2889, 0.9325, 0.9828], ["O", 0.7877, 0.8083, 0.436], ["O", 0.0837, 0.4205, 0.2444], ["O", 0.7771, 0.7435, 0.2011], ["Al", 0.0852, 0.3706, 0.5796], ["Ga", 0.2031, 0.7028, 0.0728], ["O", 0.3641, 0.7002, 0.9942], ["O", 0.0441, 0.3197, 0.7231], ["O", 0.1669, 0.5543, 0.1004], ["Al", 0.3003, 0.224, 0.4674], ["Ga", 0.0297, 0.1818, 0.0698], ["O", 0.1122, 0.9434, 0.3877], ["O", 0.0305, 0.021, 0.0231], ["Ga", 0.2945, 0.166, 0.2072], ["O", 0.5749, 0.7349, 0.3855], ["Ga", 0.6797, 0.6503, 0.2918], ["Ga", 0.961, 0.3579, 0.8552], ["O", 0.8231, 0.7012, 0.8505], ["O", 0.6347, 0.9794, 0.5343], ["Ga", 0.8533, 0.5193, 0.4938], ["O", 0.6189, 0.2078, 0.4232], ["Ga", 0.7917, 0.0871, 0.9417], ["O", 0.3765, 0.351, 0.4439], ["Ga", 0.1578, 0.7579, 0.3673], ["O", 0.3766, 0.4306, 0.2067], ["Al", 0.9222, 0.9257, 0.0805], ["Ga", 0.4105, 0.7042, 0.3585], ["O", 0.5366, 0.5122, 0.9805], ["O", 0.8763, 0.0968, 0.4148], ["O", 0.7894, 0.1858, 0.604], ["O", 0.0288, 0.3421, 0.0009], ["O", 0.2669, 0.2944, 0.8044], ["O", 0.8216, 0.2989, 0.2931], ["O", 0.8339, 0.4545, 0.8154], ["Ga", 0.0041, 0.75, 0.8623], ["Ga", 0.1464, 0.9716, 0.9163], ["O", 0.4242, 0.6215, 0.5153], ["O", 0.3079, 0.0126, 0.242], ["O", 0.5382, 0.8953, 0.8334], ["Al", 0.2943, 0.6591, 0.8637], ["Ga", 0.2688, 0.9857, 0.4045], ["O", 0.8219, 0.0171, 0.8032], ["O", 0.6164, 0.3567, 0.2229], ["O", 0.1524, 0.7, 0.9201], ["Ga", 0.3453, 0.8855, 0.1507], ["Ga", 0.4685, 0.6901, 0.6532], ["O", 0.9407, 0.855, 0.6178], ["Al", 0.4676, 0.3593, 0.3049], ["Ga", 0.5637, 0.9358, 0.6759], ["Al", 0.8626, 0.5885, 0.7527], ["O", 0.5615, 0.4529, 0.4003], ["O", 0.439, 0.7568, 0.1991], ["O", 0.9242, 0.9248, 0.232], ["O", 0.0674, 0.8866, 0.8099], ["Ga", 0.9916, 0.0333, 0.3291], ["O", 0.9452, 0.7904, 0.0161], ["O", 0.8135, 0.629, 0.6103], ["Al", 0.8129, 0.7871, 0.5903], ["Ga", 0.643, 0.1355, 0.5601], ["O", 0.366, 0.089, 0.4684], ["Al", 0.7065, 0.3974, 0.3572], ["Ga", 0.0214, 0.4783, 0.1019], ["O", 0.2154, 0.2286, 0.3379], ["O", 0.0163, 0.627, 0.7465], ["O", 0.4513, 0.8413, 0.6064], ["Ga", 0.6411, 0.9825, 0.1377], ["O", 0.1586, 0.7182, 0.539], ["O", 0.8622, 0.1748, 0.0638], ["O", 0.4947, 0.9525, 0.0796], ["O", 0.7798, 0.5413, 0.3511], ["O", 0.6005, 0.581, 0.1753], ["O", 0.8582, 0.2355, 0.8361], ["O", 0.2208, 0.1974, 0.0657], ["O", 0.6849, 0.8137, 0.6826], ["Al", 0.5662, 0.1281, 0.3058], ["Al", 0.8721, 0.1286, 0.7181], ["Al", 0.502, 0.4901, 0.8292], ["O", 0.1971, 0.8113, 0.1825], ["Ga", 0.0605, 0.2849, 0.3193], ["O", 0.2659, 0.6246, 0.33], ["O", 0.6537, 0.1703, 0.9248], ["O", 0.1733, 0.1117, 0.8466], ["O", 0.4425, 0.2102, 0.2586], ["O", 0.5526, 0.1106, 0.696], ["O", 0.5917, 0.9733, 0.2969], ["O", 0.8918, 0.5546, 0.0567], ["Al", 0.7546, 0.2539, 0.1574], ["Al", 0.0514, 0.9426, 0.6625], ["O", 0.0209, 0.0951, 0.6762], ["O", 0.6592, 0.1362, 0.1787], ["Al", 0.5414, 0.1924, 0.8255], ["Ga", 0.7244, 0.3261, 0.8874], ["Ga", 0.5087, 0.6687, 0.0681], ["Ga", 0.8116, 0.6916, 0.0415], ["Ga", 0.2364, 0.4995, 0.2369], ["Ga", 0.4544, 0.466, 0.5208], ["O", 0.6487, 0.7307, 0.9955], ["O", 0.7713, 0.9574, 0.0426]]}, "run_times": ["r²SCAN and HSE06 on the channel's crystal in our DFT code (8 atoms): 9 s on 16 vCPUs (AMD EPYC).", "melt, quench and vibrations of the glass with PET-MAD, 6 runs (125 atoms): 1,431 to 3,516 s each on 4 vCPUs (AMD EPYC, Intel Xeon).", "r²SCAN relaxation of the glass in our DFT code, 6 runs (125 atoms): 185 to 654 s each on 16 vCPUs (AMD EPYC, Intel Xeon).", "levels of the glass in our DFT code, once with HSE06 and twice with dielectric-dependent PBE0, 6 runs (125 atoms): 289 to 630 s each on 16 vCPUs (AMD EPYC, Intel Xeon).", "melt and quench of the insulator on the channel with PET-MAD, 10 runs (250 atoms): 720 to 1,575 s each on 16 vCPUs (AMD EPYC, Intel Xeon).", "r²SCAN relaxation of the stack in our DFT code, 10 runs (250 atoms): 101 to 225 s each on 16 vCPUs (AMD EPYC, Intel Xeon)."]}